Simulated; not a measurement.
{"material": "amorphous Al₅₉Y₂₂Ta₁₉ oxide", "family": "amorphous high-κ oxides", "design": {"base": "Al", "second": "Ta", "second_percent": 19, "third": "Y", "third_percent": 22, "fourth": null, "fourth_percent": 0, "nitrogen": 0}, "nominal_atomic_percent": {"Al": 21.93, "O": 62.83, "Ta": 7.06, "Y": 8.18}, "method": "One cell of this glass, which learned potentials quenched from the melt and DFT then relaxed. One cell's values scatter about the glass's. Springs kept the hot anions from pairing. So fast a quench leaves more disorder than a real glass has, and the composition may really crystallise or unmix. VASP then calculated the cells in r²SCAN+rVV10 at one k-point, without spin. A cell counts as relaxed if no force is over 0.15 eV/Å. A learned potential proposes how the ions follow a strain or a field, and directions in which it slides are pinned. That can leave one cell's modulus a fifth too high. The moduli are Voigt's averages, an upper bound. Neighbours are counted within 1.32 times the cation's usual distance to its three nearest anions, and their means are over the cations. The mean bond length averages each kind of bond's median. The formation energy is from the elements' crystals and molecules, whose runs had their own cutoff and k-meshes, with no correction. The electrons' responses are plain r²SCAN's. The spectrum is of independent electrons on a finer mesh, with the empty bands raised by HSE06's shift. Tauc's line is fitted where α is 30,000 to 200,000 per cm, and no gap is given where it ends well below the cells' lowest transitions. The index is at 633 nm, from ε∞ in a finite field, with that spectrum's dispersion.", "check_against_measurements": {"summary": "Against measurements on dense films and bulk glasses of oxides and oxynitrides, this method's mean error, and its root-mean-square error in a change, were: density 1% low and 5% (45 cases); Young's modulus 18% low and 21% (29 cases); index 1% high and 3% (34 cases); dielectric constant κ 3% low and 37% (76 cases); Tauc gap 13% low and 23% (31 cases, and 1 with no value). Over amorphous materials of all sorts, they were 1% high and 2% for 50 bond lengths, and 1% high and 13% for 53 coordination numbers. No formation energy or thermal conductivity was compared.", "properties": {"density": {"bar": "met", "least_change_taken_as_resolved": "12%"}, "Young's modulus": {"bar": "missed, with an error in a change of 21% (23% among films), against a bar of 11% and 64% for predicting no change", "least_change_taken_as_resolved": "26%"}, "refractive index": {"bar": "missed, with an error in a change of 4.1% among films, against a bar of 3.5% and 19% for predicting no change", "least_change_taken_as_resolved": "7%"}, "dielectric constant κ": {"bar": "missed, with an error in a change of 37% (45% among films), against a bar of 15% and 90% for predicting no change", "least_change_taken_as_resolved": "57%"}, "Tauc gap": {"bar": "missed, with an error in a change of 23%, against a bar of 9% and 39% for predicting no change", "least_change_taken_as_resolved": "26%"}, "mean bond length": {"bar": "missed, with an error in a change of 2.7% among films, against a bar of 2% and 22% for predicting no change", "least_change_taken_as_resolved": "4%"}, "mean coordination number": {"bar": "missed, with an error in a change of 13% (15% among films), against a bar of 10% and 69% for predicting no change", "least_change_taken_as_resolved": "17%"}}}, "atoms_in_the_cell": {"Al": 21, "O": 61, "Ta": 7, "Y": 8}, "density_g_per_cm3": 4.876, "youngs_modulus_gpa": 119.981, "mean_coordination": 5.306, "mean_bond_length_angstrom": 1.996, "formation_energy_ev_per_atom": -3.327, "static_dielectric_constant": 12.234, "refractive_index": 1.834, "tauc_gap_ev": 5.41, "bulk_modulus_gpa": 89.057, "shear_modulus_gpa": 47.034, "electronic_dielectric_constant": 3.283, "hse06_gap_between_levels_at_gamma_ev": 5.287, "failures": [], "structure_from_the_learned_potential": {"cubic_cell_side_angstrom": 10.679, "positions_angstrom": {"Al": [[3.733, 2.37, 2.498], [8.441, 7.535, 5.304], [6.486, 0.17, 7.975], [4.033, 0.747, 9.005], [4.673, 6.782, 9.594], [5.114, 7.034, 6.479], [10.301, 2.053, 7.119], [4.57, 5.172, 2.635], [2.786, 8.602, 10.429], [6.603, 5.562, 0.827], [6.408, 9.498, 5.311], [5.178, 8.179, 1.782], [3.955, 4.042, 0.097], [9.726, 5.577, 0.612], [1.358, 10.485, 8.656], [9.875, 5.299, 3.465], [2.108, 7.293, 7.739], [6.665, 10.443, 0.225], [2.364, 2.635, 8.129], [4.965, 0.067, 2.93], [8.894, 10.155, 3.377]], "O": [[2.862, 2.821, 1.03], [9.493, 1.981, 5.604], [1.289, 2.34, 9.561], [2.63, 0.861, 7.764], [3.21, 7.142, 6.316], [1.314, 2.436, 4.558], [2.818, 10.278, 9.849], [3.993, 9.0, 2.895], [0.908, 3.35, 7.161], [9.604, 9.419, 1.956], [5.148, 8.26, 5.168], [5.158, 1.148, 7.396], [3.891, 2.544, 9.337], [9.613, 2.604, 0.253], [8.618, 5.925, 4.563], [6.32, 4.412, 3.636], [1.446, 8.892, 7.806], [10.626, 5.023, 9.814], [8.456, 1.129, 3.157], [5.521, 0.145, 4.618], [6.997, 6.897, 6.139], [10.026, 6.453, 2.13], [5.356, 7.482, 8.112], [8.165, 4.822, 1.016], [6.902, 9.515, 6.979], [0.805, 5.357, 4.104], [0.092, 10.095, 9.92], [9.518, 8.149, 6.451], [5.565, 10.584, 9.531], [3.412, 3.13, 6.709], [9.371, 3.59, 3.305], [6.073, 9.753, 1.756], [4.409, 8.094, 0.242], [4.34, 5.031, 9.327], [7.368, 1.34, 0.43], [2.863, 7.25, 9.287], [9.401, 3.09, 8.218], [0.145, 0.456, 7.454], [7.938, 9.347, 10.23], [10.51, 10.569, 4.108], [1.071, 5.959, 7.293], [3.367, 5.418, 1.227], [0.588, 4.444, 1.377], [8.803, 5.752, 7.761], [7.894, 9.019, 4.351], [3.511, 6.359, 3.711], [7.129, 3.557, 6.331], [1.535, 8.452, 0.998], [6.866, 3.532, 9.387], [6.469, 6.579, 10.121], [5.144, 5.279, 6.101], [5.491, 4.165, 1.156], [9.494, 7.186, 10.279], [5.81, 6.584, 2.15], [0.617, 1.429, 2.042], [3.244, 0.789, 3.18], [3.723, 3.766, 3.551], [2.66, 9.805, 5.344], [1.459, 8.163, 3.824], [5.369, 1.689, 2.295], [7.959, 0.932, 8.45]], "Ta": [[9.689, 8.948, 0.162], [6.905, 4.986, 5.288], [8.208, 2.347, 9.625], [3.227, 8.118, 4.563], [10.28, 2.011, 3.936], [0.814, 2.738, 0.663], [10.371, 4.874, 8.043]], "Y": [[7.611, 7.51, 8.424], [5.318, 3.622, 7.816], [1.509, 10.08, 2.579], [1.644, 6.37, 2.221], [7.325, 2.813, 2.18], [2.362, 4.462, 5.223], [0.37, 9.506, 6.016], [3.649, 1.072, 5.669]]}}, "structure_relaxed_by_dft": {"cubic_cell_side_angstrom": 10.623, "positions_angstrom": {"Al": [[3.689, 2.348, 2.451], [8.391, 7.508, 5.296], [6.463, 0.176, 7.905], [4.036, 0.73, 8.946], [4.652, 6.761, 9.543], [5.104, 7.024, 6.45], [10.21, 2.059, 7.107], [4.577, 5.124, 2.643], [2.743, 8.556, 10.349], [6.587, 5.531, 0.821], [6.362, 9.477, 5.247], [5.158, 8.123, 1.773], [3.95, 4.027, 0.08], [9.715, 5.512, 0.57], [1.329, 10.521, 8.669], [9.806, 5.294, 3.413], [2.084, 7.279, 7.703], [6.697, 10.321, 0.215], [2.342, 2.596, 8.093], [4.915, 0.056, 2.877], [8.856, 10.108, 3.37]], "O": [[2.832, 2.824, 0.99], [9.399, 2.049, 5.597], [1.253, 2.148, 9.491], [2.633, 0.837, 7.702], [3.197, 7.145, 6.298], [1.33, 2.386, 4.589], [2.813, 10.249, 9.834], [3.949, 8.946, 2.854], [0.893, 3.334, 7.154], [9.642, 9.392, 1.995], [5.132, 8.215, 5.103], [5.136, 1.164, 7.354], [3.859, 2.53, 9.287], [9.546, 2.603, 0.261], [8.57, 5.92, 4.525], [6.236, 4.398, 3.605], [1.43, 8.88, 7.836], [0.067, 4.911, 9.758], [8.42, 1.135, 3.154], [5.461, 0.168, 4.565], [6.959, 6.86, 6.119], [9.969, 6.461, 2.07], [5.328, 7.493, 8.079], [8.144, 4.783, 0.994], [6.865, 9.468, 6.908], [0.786, 5.324, 4.077], [0.067, 10.075, 9.908], [9.456, 8.109, 6.465], [5.575, 10.499, 9.47], [3.371, 3.134, 6.676], [9.304, 3.591, 3.288], [6.054, 9.683, 1.751], [4.351, 8.05, 0.255], [4.322, 5.015, 9.262], [7.345, 1.294, 0.437], [2.835, 7.184, 9.243], [9.329, 3.106, 8.197], [0.121, 0.473, 7.431], [7.983, 9.215, 10.264], [10.448, 10.547, 4.139], [1.068, 5.951, 7.205], [3.37, 5.388, 1.226], [0.57, 4.421, 1.403], [8.731, 5.711, 7.741], [7.854, 8.971, 4.322], [3.493, 6.297, 3.717], [7.086, 3.529, 6.291], [1.412, 8.377, 0.913], [6.788, 3.478, 9.357], [6.434, 6.56, 10.079], [5.096, 5.269, 6.058], [5.475, 4.135, 1.139], [9.506, 7.076, 10.138], [5.799, 6.542, 2.146], [0.603, 1.455, 2.047], [3.191, 0.772, 3.112], [3.695, 3.713, 3.535], [2.618, 9.771, 5.296], [1.435, 8.106, 3.779], [5.317, 1.669, 2.236], [7.954, 0.896, 8.386]], "Ta": [[9.789, 8.795, 0.226], [6.866, 4.969, 5.254], [8.148, 2.311, 9.58], [3.204, 8.086, 4.534], [10.224, 2.028, 3.948], [0.797, 2.715, 0.64], [10.326, 4.859, 7.983]], "Y": [[7.614, 7.515, 8.416], [5.278, 3.602, 7.759], [1.446, 10.024, 2.569], [1.651, 6.318, 2.204], [7.278, 2.786, 2.168], [2.39, 4.505, 5.205], [0.369, 9.463, 6.031], [3.579, 1.12, 5.589]]}}, "run_times": ["melt and quench on the learned potential PET-MAD-S 1.6 (with VASP's single points, to correct its pressure), 6 runs (97 to 102 atoms): 5,419 to 6,479 s each on 4 vCPUs (AMD EPYC).", "r²SCAN+rVV10 relaxation in VASP, 6 runs (97 to 102 atoms): 218 to 726 s each on 16 vCPUs (AMD EPYC, Intel Xeon).", "r²SCAN response to a field in VASP, 4 runs (97 to 102 atoms): 1,010 to 2,643 s each on 16 vCPUs (AMD EPYC, Intel Xeon).", "r²SCAN+rVV10 force constants in VASP, 4 runs (97 to 102 atoms): 568 to 1,007 s each on 16 vCPUs (AMD EPYC).", "r²SCAN+rVV10 elastic constants in VASP, 6 runs (97 to 102 atoms): 800 to 1,006 s each on 16 vCPUs (AMD EPYC).", "HSE06 levels in VASP, 4 runs (97 to 102 atoms): 146 to 179 s each on 16 vCPUs (AMD EPYC, Intel Xeon).", "r²SCAN optical spectrum in VASP, 4 runs (97 to 102 atoms): 421 to 939 s each on 16 vCPUs (AMD EPYC, Intel Xeon)."]}